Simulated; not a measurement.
{"formula": "Rb3TlCl6", "space_group": "P2_1/c", "property": "Bader charges", "method": {"name": "r²SCAN+rVV10, with Bader's analysis of the density", "program": "our DFT code", "known_error": "In our tests on over 100 crystals, our DFT code's and VASP's mean charges of an element differed by 0.01 e in the median, and by about 0.3 e at most, in perchlorates, where our DFT code's match a calculation with all the electrons."}, "notes": ["Sites are numbered by element in the order of the structure's list, and are given only where an element's atoms differ by 0.05 e or more.", "A Bader charge is not an oxidation state: in a salt it's usually smaller, and in an alloy it also counts how the atoms share the space.", "Our own script averages the atoms' charges, and gives any maximum of the density on a bond between two like atoms of a non-metal or metalloid to those atoms.", "The values leave out spin–orbit coupling.", "The remaining notes are on the crystal's structure and ground state.", "The gap of a halide in r²SCAN+rVV10 is typically 25 to 35% too narrow, by our tests."], "structure": {"cell": {"a": 13.186, "b": 7.868, "c": 12.403, "beta": 107.83}, "sites": [["Rb", "4e", 0.0952, 0.0486, 0.3588], ["Rb", "4e", 0.316, 0.5642, 0.2623], ["Rb", "4e", 0.3176, 0.0697, 0.1166], ["Tl", "2a", 0, 0, 0], ["Tl", "2d", 0.5, 0, 0.5], ["Cl", "4e", 0.099, 0.2227, 0.6076], ["Cl", "4e", 0.1228, 0.4985, 0.376], ["Cl", "4e", 0.1276, 0.6907, 0.6509], ["Cl", "4e", 0.3464, 0.7012, 0.0064], ["Cl", "4e", 0.348, 0.2086, 0.3932], ["Cl", "4e", 0.4987, 0.6404, 0.8075]], "relaxed_in": "r²SCAN+rVV10", "starting_structure": "a measured one from the Crystallography Open Database"}, "values": {"mean_charges_e": {"Rb": 0.87, "Tl": 1.4, "Cl": -0.67}, "charges_of_unlike_sites_e": {"Cl1": -0.7, "Cl2": -0.63, "Cl3": -0.66, "Cl4": -0.65, "Cl5": -0.67, "Cl6": -0.68}, "mean_basin_volumes_Å3": {"Rb": 27.9, "Tl": 17.5, "Cl": 33.4}}, "ground_state": {"method": "r²SCAN+rVV10", "program": "our DFT code", "energy_above_hull_meV_per_atom": 0, "magnetic_order": "none"}, "run_times": {"this_property": ["Our DFT code, r²SCAN+rVV10 single point with Bader charges (40 atoms, 36 k-points): 40 s on 16 vCPUs (AMD EPYC)."]}}